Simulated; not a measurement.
{"formula": "VFe5Al4", "space_group": "P4/mmm", "property": "electric field gradients and quadrupole couplings", "method": {"name": "r²SCAN", "program": "dft", "known_error": "In our tests on 74 crystals, none a known magnet or with a U, 83 quadrupole couplings lay typically 10% from the measured ones, but small ones can be far off, and in four salts with nearly degenerate d orbitals Fe's Mössbauer splittings were mostly 1.6 to 3 times too large."}, "notes": ["The gradients are for atoms at rest. Vzz is the tensor's principal value of largest size. A coupling is the size of eQVzz/h, for the isotope's tabulated quadrupole moment Q (Stone, IAEA, INDC(NDS)-0833, 2021). A site's number counts its element's sites in the structure's order.", "At V, Fe1, Fe2 and Fe3, a coarser mesh of k-points may change the gradient by up to a quarter, or by 0.04 × 10²¹ V/m² where it is small.", "The gradients are those of the magnetic state, whose order, uneven filling of the orbitals or slight distortion can give a site a gradient or an asymmetry that the structure's symmetry forbids. Where it makes a site's atoms differ, the largest is given. An NQR line leaves out the hyperfine field of that order, which would split it.", "The remaining notes are on the crystal's structure and ground state.", "r²SCAN puts the magnetic metals Cr, Fe and Co too low in energy beside many of their compounds, so one that has been made can seem unstable, most of all where that element is among its competing phases.", "r²SCAN can give a metal moments that are too large, or that the real one lacks, and can choose the wrong order."], "caution": "The crystal's structure or ground state is in some doubt; see the notes after the results.", "structure": {"cell": {"a": 2.765, "c": 16.189}, "sites": [["V", "1a", 0, 0, 0], ["Fe", "1d", 0.5, 0.5, 0.5], ["Fe", "2h", 0.5, 0.5, 0.085], ["Fe", "2h", 0.5, 0.5, 0.2845], ["Al", "2g", 0, 0, 0.1789], ["Al", "2g", 0, 0, 0.3923]], "relaxed_in": "r²SCAN", "starting_structure": "a calculated one from the Alexandria database"}, "values": {"sites": {"V": {"Vzz_1e21_V_per_m2": 2.38, "asymmetry": 0.0, "isotope": "51V", "quadrupole_coupling_size_MHz": 2.99, "highest_NQR_line_MHz": 0.642}, "Fe1": {"Vzz_1e21_V_per_m2": -0.22, "asymmetry": 0.0}, "Fe2": {"Vzz_1e21_V_per_m2": -0.66, "asymmetry": 0.0}, "Fe3": {"Vzz_1e21_V_per_m2": 1.35, "asymmetry": 0.0}, "Al1": {"Vzz_1e21_V_per_m2": -0.46, "asymmetry": 0.0, "Vzz_axis": "along c", "isotope": "27Al", "quadrupole_coupling_size_MHz": 1.64, "highest_NQR_line_MHz": 0.493}, "Al2": {"Vzz_1e21_V_per_m2": -0.52, "asymmetry": 0.0, "Vzz_axis": "along c", "isotope": "27Al", "quadrupole_coupling_size_MHz": 1.83, "highest_NQR_line_MHz": 0.55}}}, "ground_state": {"method": "r²SCAN", "program": "dft", "energy_above_hull_meV_per_atom": 65, "magnetic_order": "ferrimagnetic", "kind_of_order_is_decided_in_this_method": false}, "notes_on_the_results": {"notes": ["By Löwdin's projections, Al1's p orbital along the axis of Vzz holds 0.93 electrons, and the two across it 0.81 each on average; Al2's p orbital along the axis of Vzz holds 0.93 electrons, and the two across it 0.82 each on average. These counts move charge from anions to cations, so they compare only between sites with like neighbours, and to about 0.03 electron. In our tests an imbalance of under 0.2 electron followed the gradient poorly.", "The remaining notes are on the crystal's structure and ground state.", "The magnetic order is undecided, since the lowest states are too close to rank with confidence."]}, "run_times": {"this_property": ["r²SCAN single point with electric field gradients, 2 runs (10 atoms, spin-polarised): 44 s (1,536 k-points) and 77 s (3,174 k-points) on 16 vCPUs (AMD EPYC).", "r²SCAN single point (10 atoms, 676 k-points, spin-polarised): 89 s on 4 vCPUs (AMD EPYC).", "Together these used 38 vCPU-minutes."]}}